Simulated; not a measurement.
{"formula": "BaTe4O9", "space_group": "C2/c", "property": "relaxed structure and formation energy", "method": {"name": "r²SCAN", "program": "our DFT code", "known_error": "On oxides and halides in our tests, it missed measured formation enthalpies by 0.07 eV per atom and volumes by 1% on average. Its competing phases and elements may have used any of our builds. Put on one zero, their energies agreed within 0.13 meV per atom in nine of ten, but about one magnetic run in fifty ended in another state."}, "notes": ["A learned potential took the relaxation's first steps, and DFT finished it. No distortion of lower symmetry was looked for, except any that an order of spins or orbitals brings, so the crystal may be unstable against one.", "The values with spin–orbit coupling rest on a further run, with no atom moved. All the others leave it out. In our tests on six compounds, our DFT code and VASP differed by 0.01 eV per atom on average in the coupling's effect on the formation energy.", "The hull is built from a list of measured and predicted phases of these elements, in the same method. Most of those were relaxed by a learned potential and then loosely by DFT, which in a few left the potential's cell as it was.", "A label such as Te1 counts that element's sites, in the structure's order.", "The formation energy is relative to bcc Ba, trigonal Te and O₂ molecules.", "Our list of phases has no other structure of this formula, so none was compared.", "The gap in r²SCAN is typically 20 to 30% too narrow, by our tests."], "values": {"formation_energy_eV_per_atom": -1.455, "energy_above_hull_meV_per_atom": 0, "cohesive_energy_eV_per_atom": 4.07, "band_gap_eV": 3.54, "gap_is_direct": false, "least_direct_gap_eV": 3.65, "density_g_per_cm3": 5.48, "volume_Å3_per_atom": 17.14, "magnetic_order": "none", "formation_energy_with_spin_orbit_eV_per_atom": -1.439, "band_gap_with_spin_orbit_eV": 3.47, "least_direct_gap_with_spin_orbit_eV": 3.61, "dimensions_of_bonding": 3, "is_polar": false, "nearest_neighbours_Å": {"Te–O": 1.83, "Ba–O": 2.66}, "neighbours": {"Ba": "9 O at 2.66 to 3.34 Å [1 more O at 3.70 Å]", "Te1 and Te3": "4 O at 1.84 to 2.23 Å", "Te2 and Te4": "4 O (3 at 1.83 to 2.06 and 1 at 2.29 to 2.31 Å)", "O1": "3 Te (1 at 1.94, 1 at 2.23 and 1 at 2.31 Å)", "O2 and O9": "2 Te (1 at 1.89 to 1.90 and 1 at 2.19 to 2.29 Å) (101 to 123° apart) and 1 Ba at 3.19 to 3.34 Å", "O3 and O4": "2 Te at 1.91 to 2.06 Å (118 to 127° apart)", "O5": "1 Te at 1.84 Å and 2 Ba at 2.66 and 2.81 Å", "O6": "1 Te at 1.83 Å and 1 Ba at 2.78 Å", "O7": "2 Te at 1.96 and 2.05 Å (134° apart) and 1 Ba at 2.84 Å", "O8": "1 Te at 1.85 Å and 3 Ba (1 at 2.77, 1 at 2.83 and 1 at 2.96 Å)"}, "lowest_mixture_of_other_formulas": [{"formula": "BaTe3O7", "space_group": "P2_1/c", "share_of_atoms": 0.786, "formation_energy_eV_per_atom": -1.562, "structure_is_from": "the Materials Project"}, {"formula": "TeO2", "space_group": "P4_32_12", "share_of_atoms": 0.214, "formation_energy_eV_per_atom": -1.056, "structure_is_from": "the Materials Project"}], "energy_above_that_mixture_meV_per_atom": -1}, "measured": ["Measured at an unlisted temperature: a = 19.535 Å, b = 4.510 Å, c = 23.302 Å and β = 112.96° (Johnston and Harrison, Journal of the American Chemical Society, 2002; COD 4114761). The relaxed volume is 1.5% larger. In the measured cell, the relaxed fractional coordinates put every atom within 0.09 Å of its measured place.", "Measured: volume 16.88 Å³/atom (293 K, diffraction)."], "structure": {"cell": {"a": 19.693, "b": 4.55, "c": 23.294, "beta": 113.13}, "sites": [["Ba", "8f", 0.2089, 0.2174, 0.1596], ["Te", "8f", 0.0398, 0.323, 0.6528], ["Te", "8f", 0.0831, 0.348, 0.5086], ["Te", "8f", 0.1129, 0.1727, 0.2813], ["Te", "8f", 0.197, 0.0159, 0.4498], ["O", "8f", 0.0064, 0.4975, 0.0566], ["O", "8f", 0.0602, 0.2833, 0.1822], ["O", "8f", 0.0906, 0.2145, 0.746], ["O", "8f", 0.1128, 0.2611, 0.4349], ["O", "8f", 0.1261, 0.2633, 0.6412], ["O", "8f", 0.1361, 0.311, 0.0321], ["O", "8f", 0.1672, 0.0651, 0.8607], ["O", "8f", 0.203, 0.2355, 0.2763], ["O", "8f", 0.2383, 0.1782, 0.551]], "relaxed_in": "r²SCAN", "before_relaxation": {"source": "a measured one from the Crystallography Open Database", "space_group": "C2/c", "cell": {"a": 19.535, "b": 4.51, "c": 23.302, "beta": 112.96}, "sites": [["Ba", "8f", 0.2089, 0.2107, 0.1594], ["Te", "8f", 0.0375, 0.3275, 0.6524], ["Te", "8f", 0.0836, 0.3452, 0.5083], ["Te", "8f", 0.1106, 0.1676, 0.2807], ["Te", "8f", 0.1973, 0.0111, 0.4479], ["O", "8f", 0.006, 0.4947, 0.0564], ["O", "8f", 0.0568, 0.2752, 0.182], ["O", "8f", 0.0871, 0.2217, 0.7457], ["O", "8f", 0.112, 0.2554, 0.4341], ["O", "8f", 0.125, 0.2687, 0.6415], ["O", "8f", 0.1365, 0.3125, 0.0308], ["O", "8f", 0.1646, 0.0807, 0.8602], ["O", "8f", 0.2016, 0.2295, 0.2758], ["O", "8f", 0.2388, 0.1763, 0.5533]]}}, "notes_on_the_results": {"notes": ["Through its 9 O, Ba shares edges with 4 Ba and 3 Te, and corners with 6 Te. Through its 4 O, each Te shares edges with 0 to 2 Ba and 0 to 1 Te, and corners with 1 to 3 Ba and 2 to 4 Te (Te–O–Te 113 to 137°).", "The relaxed crystal is itself among the listed phases, one from the Materials Project, and the Materials Project or the COD lists a sample in its space group.", "No moments survive from a start with parallel spins.", "The band gap is indirect, from the zone-boundary point k = (0.5, 0.5, 0) to the zone-boundary point k = (1, 0, 0). The least direct gap lies at a point near k = (0.11, 0.5, −0.06). Here k is in the reciprocal axes of the conventional cell."]}, "run_times": {"relaxation_and_ground_state": ["The learned potential PET-MAD, first guess at the structure, which DFT may not use (56 atoms): 16 s on 4 vCPUs (AMD EPYC).", "Our DFT code, r²SCAN single point, 3 runs (56 atoms): from 25 s (12 k-points) to 47 s (48 k-points) on 16 vCPUs, summing to 2.0 min.", "Our DFT code, r²SCAN relaxation (56 atoms, 12 k-points, 9 steps): 34 s on 16 vCPUs (AMD EPYC).", "Our DFT code, r²SCAN single point with band energies, 2 runs (56 atoms, 12 k-points): 36 s (bands at 36 k-points) and 73 s (bands at 41 k-points) on 16 vCPUs.", "Our DFT code, r²SCAN+SOC single point with band energies (56 atoms, 12 k-points, bands at 11 k-points): 2.1 min on 16 vCPUs (Intel Xeon).", "Together these used 1.7 vCPU-hours."]}}